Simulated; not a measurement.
{"formula": "Sr4Ir3C5", "space_group": "C2/m", "property": "plasma frequency and Fermi velocity", "method": {"name": "r²SCAN", "program": "The DFT code and BoltzTraP2 26.3.1", "known_error": "In our tests on 28 metals, its plasma frequencies missed the measured ones by 13% in the median and were mostly too high, most of all in the magnets Fe and FeSn, at 1.7 and 2.6 times the measured."}, "notes": ["BoltzTraP2 interpolated the bands from 15806 irreducible k-points. The sums over the Fermi surface are at 300 K, without spin–orbit coupling. The plasma frequency is Drude's, unscreened. All electrons are taken to have one mean free path λ, which isn't calculated. Correlations that make electrons heavier are left out."], "caution": "Some of these results are doubtful; see the notes after them.", "values": {"plasma_frequency_eV": 2.22, "rms_fermi_velocity_1e5_m_per_s": 3.13, "resistivity_times_mean_free_path_1e-16_ohm_m2": 33.5, "lowest_plasma_frequency_eV": 0.32, "highest_plasma_frequency_eV": 3.25, "resistivity_times_mean_free_path_along_best_axis_1e-16_ohm_m2": 16.7, "resistivity_times_mean_free_path_along_worst_axis_1e-16_ohm_m2": null}, "structure": {"cell": {"a": 11.727, "b": 4.011, "c": 10.488, "beta": 111.53}, "sites": [["Sr", "4i", 0.0997, 0, 0.3991], ["Sr", "4i", 0.2537, 0, 0.8377], ["Ir", "2a", 0, 0, 0], ["Ir", "4i", 0.4573, 0, 0.1659], ["C", "2b", 0, 0.5, 0], ["C", "4i", 0.3303, 0, 0.3919], ["C", "4i", 0.3937, 0, 0.314]], "relaxed_in": "r²SCAN", "starting_structure": "a calculated one from the Alexandria database"}, "ground_state": {"method": "r²SCAN", "program": "dft", "energy_above_hull_meV_per_atom": 23, "magnetic_order": "none"}, "notes_on_the_results": {"notes": ["The plasma frequency is 3.25 eV along b, 2.04 along c and 0.32 normal to the bc plane, with a root mean square of 2.22. On their own k-mesh, these sums have 0.37 states per eV and atom at the Fermi level.", "The resistivity times λ is 16.7 × 10⁻¹⁶ Ω m² along b, 34.5 along c and 1100 normal to the bc plane, with a harmonic mean of 33.5. A product of over 999 isn't given as a value, since it is only rough, and the k-mesh's noise can make it far too low."]}, "run_times": {"this_property": ["r²SCAN single point with band energies, 23 runs (12 atoms, 200 k-points): from 13 s (bands at 112 k-points) to 55 s (bands at 1,756 k-points) on 16 vCPUs (AMD EPYC), summing to 12 min.", "BoltzTraP2, band interpolation and Boltzmann transport, 4 runs (12 atoms, 4 bands): from 2 s (112 irreducible k-points) to 18 s (2,018 irreducible k-points) on 4 vCPUs (AMD EPYC), summing to 27 s.", "BoltzTraP2, band interpolation and Boltzmann transport, 2 runs (12 atoms, 4 bands): 2.5 min (5,751 irreducible k-points) and 22 min (15,806 irreducible k-points) on 32 vCPUs (AMD EPYC).", "Together these used 16 vCPU-hours."]}}